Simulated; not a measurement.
{"formula": "Cs3NaIn2Br6", "space_group": "C2/m", "property": "relaxed structure and formation energy", "method": {"name": "r²SCAN+rVV10", "program": "dft"}, "notes": ["A learned potential took the relaxation's first steps, and DFT finished it. No distortion of lower symmetry was looked for, except any that an order of spins or orbitals brings, so the crystal may be unstable against one.", "The hull is built from a list of measured and predicted phases of these elements, in the same method. Most of those were relaxed by a learned potential and then loosely by DFT, which in a few left the potential's cell as it was.", "A label such as Cs1 counts that element's sites, in the structure's order.", "The formation energy is relative to bcc Cs, bcc Na, fcc In and solid Br₂.", "Our list of phases has no other structure of this formula, so none was compared.", "The gap of a halide in r²SCAN+rVV10 is typically 25 to 35% too narrow, by our tests."], "values": {"formation_energy_eV_per_atom": -1.504, "energy_above_hull_meV_per_atom": 85, "cohesive_energy_eV_per_atom": 2.97, "band_gap_eV": 2.87, "gap_is_direct": false, "least_direct_gap_eV": 2.88, "density_g_per_cm3": 4.04, "volume_Å3_per_atom": 38.76, "magnetic_order": "none", "dimensions_of_bonding": 3, "is_polar": false, "nearest_neighbours_Å": {"Na–Br": 3.05, "In–Br": 3.3, "Cs–Br": 3.52}, "neighbours": {"Cs1": "6 Br (4 at 3.52 and 2 at 3.65 Å) [CsBr₆ octahedron, angles 79 to 101°]", "Cs2": "6 Br (2 at 3.52, 2 at 3.54 and 2 at 3.62 Å) [CsBr₆ octahedron, angles 79 to 98°]", "Na": "6 Br (4 at 3.05 and 2 at 3.13 Å) [NaBr₆ octahedron, angles 86 to 94°]", "In": "6 Br (2 at 3.30 and 4 at 3.31 Å) [InBr₆ octahedron, angles 78 to 98°]", "Br1": "1 Na at 3.13 Å, 2 In at 3.31 Å and 3 Cs (2 at 3.54 and 1 at 3.65 Å)", "Br2": "1 Na at 3.05 Å, 2 In at 3.30 and 3.31 Å and 3 Cs (2 at 3.52 and 1 at 3.62 Å)"}, "lowest_mixture_of_other_formulas": [{"formula": "Cs3InBr6", "space_group": "P4_2/m", "share_of_atoms": 0.556, "formation_energy_eV_per_atom": -1.702, "structure_is_by_analogy": true}, {"formula": "CsBr", "space_group": "Pm-3m", "share_of_atoms": 0.167, "formation_energy_eV_per_atom": -2.06, "structure_is_from": "the Materials Project"}, {"formula": "NaBr", "space_group": "Fm-3m", "share_of_atoms": 0.167, "formation_energy_eV_per_atom": -1.8, "structure_is_from": "the Materials Project"}, {"formula": "In", "share_of_atoms": 0.111}], "energy_above_that_mixture_meV_per_atom": 85}, "structure": {"cell": {"a": 8.365, "b": 14.321, "c": 8.236, "beta": 109.46}, "sites": [["Cs", "2a", 0, 0, 0], ["Cs", "4g", 0, 0.3231, 0], ["Na", "2d", 0, 0.5, 0.5], ["In", "4h", 0, 0.1637, 0.5], ["Br", "4i", 0.2618, 0, 0.7229], ["Br", "8j", 0.2244, 0.3438, 0.7079]], "relaxed_in": "r²SCAN+rVV10", "before_relaxation": {"source": "a calculated one from the Alexandria database", "space_group": "C2/m", "cell": {"a": 8.507, "b": 14.714, "c": 8.456, "beta": 109.62}, "sites": [["Cs", "2a", 0, 0, 0], ["Cs", "4g", 0, 0.3283, 0], ["Na", "2d", 0, 0.5, 0.5], ["In", "4h", 0, 0.1651, 0.5], ["Br", "4i", 0.2565, 0, 0.7187], ["Br", "8j", 0.2293, 0.3418, 0.7139]]}}, "notes_on_the_results": {"notes": ["Through its 6 Br, Na shares edges with 6 In. Through its 6 Br, In shares edges with 3 Na and 3 In. That count leaves out Cs.", "No moments survive from a start with parallel spins.", "The band gap is indirect, from a point near k = (0.07, 0, −0.28) to the zone-boundary point k = (0, 0, 0.5). At their nearest, the two edges' k-points lie 0.20 Å⁻¹ apart. The least direct gap lies at the zone-boundary point k = (0, 0, 0.5). Here k is in the reciprocal axes of the conventional cell."], "on_the_method": {"known_error": "On compounds with a large volume per atom in our tests, it missed measured formation enthalpies by 0.06 eV per atom and volumes by 1.7% on average. Its competing phases and elements may have used any of our builds. Put on one zero, their energies agreed within 0.13 meV per atom in nine of ten, but about one magnetic run in fifty ended in another state."}}, "run_times": {"relaxation_and_ground_state": ["The learned potential PET-MAD, first guess at the structure, which DFT may not use (12 atoms): 15 s on 4 vCPUs (Intel Xeon).", "r²SCAN+rVV10 single point (12 atoms, 3×3×3 k-mesh, spin-polarised): 31 s on 4 vCPUs (Intel Xeon).", "r²SCAN+rVV10 relaxation, 2 runs (12 atoms): 6 s (3×3×3 k-mesh, 6 steps) and 12 s (100 k-points, 2 steps) on 16 vCPUs.", "r²SCAN+rVV10 single point with band energies, 2 runs (12 atoms, 3×3×3 k-mesh): 8 s (bands at 17 k-points) and 11 s (bands at 75 k-points) on 16 vCPUs (Intel Xeon).", "r²SCAN+rVV10 single point with band energies (12 atoms, 3×3×3 k-mesh, bands at 10 k-points): 23 s on 4 vCPUs (Intel Xeon).", "Together these used 14 vCPU-minutes."]}}